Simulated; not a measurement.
{"formula": "CaZrB4", "space_group": "P6/mmm", "property": "electric field gradients and quadrupole couplings", "method": {"name": "r²SCAN", "program": "dft", "known_error": "In our tests on 74 crystals, 83 quadrupole couplings of various elements lay typically 10% from the measured ones, and within 25% four times in five, though small ones can be far off."}, "notes": ["The gradients are for atoms at rest. Vzz is the tensor's principal value of largest size. A coupling is the size of eQVzz/h, for the isotope's tabulated quadrupole moment Q (Stone, IAEA, INDC(NDS)-0833, 2021)."], "caution": "Some of these results are doubtful; see the notes after them.", "values": {"sites": {"Ca": {"Vzz_1e21_V_per_m2": -2.19, "asymmetry": 0.0, "isotope": "43Ca", "quadrupole_coupling_size_MHz": 2.16, "highest_NQR_line_MHz": 0.464}, "Zr": {"Vzz_1e21_V_per_m2": 4.91, "asymmetry": 0.0, "isotope": "91Zr", "quadrupole_coupling_size_MHz": 20.9, "highest_NQR_line_MHz": 6.27}, "B": {"Vzz_1e21_V_per_m2": 0.55, "asymmetry": 0.0, "Vzz_axis": "along c", "isotope": "11B", "quadrupole_coupling_size_MHz": 0.544, "highest_NQR_line_MHz": 0.272}}}, "structure": {"cell": {"a": 3.2, "c": 7.59}, "sites": [["Ca", "1a", 0, 0, 0], ["Zr", "1b", 0, 0, 0.5], ["B", "4h", "1/3", "2/3", 0.2711]], "relaxed_in": "r²SCAN", "starting_structure": "a calculated one from the Open Quantum Materials Database"}, "ground_state": {"method": "r²SCAN", "program": "dft", "energy_above_hull_meV_per_atom": 83, "magnetic_order": "none"}, "notes_on_the_results": {"notes": ["By Löwdin's projections, B's p orbital along the axis of Vzz holds 0.88 electrons, and the two across it 0.85 each on average. These counts move charge from anions to cations, so they compare only between sites with like neighbours, and to about 0.03 electron. In our tests an imbalance of under 0.2 electron followed the gradient poorly.", "At Ca and Zr, a coarser mesh of k-points may change the gradient by up to a quarter, or by 0.04 × 10²¹ V/m² where it is small."]}, "run_times": {"this_property": ["r²SCAN single point with electric field gradients, 2 runs (6 atoms): 14 s (3,600 k-points) and 22 s (6,875 k-points) on 4 vCPUs (Intel Xeon).", "r²SCAN single point (6 atoms, 1,792 k-points): 12 s on 4 vCPUs (Intel Xeon).", "Together these used 3.2 vCPU-minutes."]}}